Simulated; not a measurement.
{"material": "amorphous Sc₀.₉Ta₀.₁O₁.₃₇N₀.₁₅ on monolayer WSe₂", "family": "amorphous insulators on monolayer channels", "design": {"channel": "WSe2", "host": "Sc", "guest": "Ta", "share": 0.1, "nitrogen": 0.1}, "what": "one cell of amorphous Sc₀.₉Ta₀.₁O₁.₃₇N₀.₁₅", "formula": "Sc38Ta4N6O58", "method": "Quenched from the melt with the learned potential PET-MAD, which also gave the vibrations, and relaxed with its cell in r²SCAN (our DFT code). The gap with vibrations is from one snapshot, so its difference from the gap at rest is noisy. A gap is at Γ. It passes over one filled level for every 20 anions, and up to as many empty ones that are spread over fewer than ten atoms. Our DFT code is version 0.2.0, and VASP is version 6.6.1, in our patched build r10. PET-MAD gives forces in two ways, as the gradient of its energy and by a quicker direct prediction, which needn't agree with it. This cell was quenched with the gradient, and the glasses in the method's own check against measurements with the direct forces. The optical permittivity is from r²SCAN in VASP.", "check_against_measurements": {"summary": "This method failed its check, against 20 barriers for holes by photoemission on MoS₂ and WS₂ of one or more layers. A change of insulator was 1.31 eV off (root mean square), where 0.5 was allowed and predicting no change gives 1.28. The values were 1.0 eV off, and the worst, one each of TiO₂ and ZnO, 2.5 eV. Three changes of channel on silica were 0.95 eV off, against 0.57. Six conduction edges by internal photoemission were from 0.4 eV too low to 1.4 eV too high. These figures are from before hydrogen was tethered to the anions in the melt. The channel's gap, which the barrier for electrons subtracts, is unchecked, as are the density, the permittivity and the bonds.", "properties": {}}, "caveats": ["By our own rule, a cell is partly crystallised if its cations' strongest Bragg peak is over half a perfect crystal's. Glassy ones have 0.15 to 0.4 of it, and some lie between.", "The hybrid's gaps of these glasses can miss those of real films by about 2 eV either way. Silica's is 9.9 eV against a measured 8.9 (Afanas'ev and Stesmans, 2000)."], "quench_ps": 13.8, "partly_crystallised": false, "density_g_cm3": 4.265, "optical_permittivity_zz": 4.465, "gap_ev": {"r2scan": 3.486, "hse06": 4.405, "dielectric_dependent_pbe0": 4.946, "dielectric_dependent_pbe0_with_vibrations": 4.441}, "cations": {"Sc": {"anions_around": 5.921, "median_bond_angstrom": 2.114}, "Ta": {"anions_around": 5.25, "median_bond_angstrom": 1.965}}, "largest_force_left_ev_angstrom": 0.052, "structure_from_learned_potential": {"lattice_angstrom": [[11.134, 0.0, 0.0], [0.0, 11.134, 0.0], [0.0, 0.0, 11.134]], "sites_fractional": [["Sc", 0.8102, 0.9534, 0.5017], ["O", 0.7849, 0.5009, 0.2582], ["O", 0.1736, 0.5413, 0.578], ["Sc", 0.8763, 0.7638, 0.1145], ["Ta", 0.2982, 0.0621, 0.2977], ["O", 0.4523, 0.6399, 0.1355], ["O", 0.6921, 0.7746, 0.0757], ["Sc", 0.4496, 0.2722, 0.8066], ["O", 0.1177, 0.7796, 0.5021], ["O", 0.4332, 0.4114, 0.2266], ["O", 0.7016, 0.0265, 0.3713], ["O", 0.965, 0.6037, 0.0812], ["O", 0.6398, 0.2915, 0.8135], ["O", 0.8744, 0.3148, 0.7368], ["Sc", 0.8313, 0.641, 0.3712], ["Sc", 0.2947, 0.2183, 0.535], ["Sc", 0.0074, 0.5932, 0.8957], ["O", 0.72, 0.8395, 0.7947], ["Sc", 0.6486, 0.1808, 0.9731], ["Sc", 0.7555, 0.1605, 0.2263], ["O", 0.3551, 0.4126, 0.8803], ["Sc", 0.433, 0.4681, 0.0464], ["Sc", 0.0125, 0.1504, 0.4755], ["Sc", 0.0536, 0.3352, 0.704], ["O", 0.0715, 0.0782, 0.1215], ["O", 0.7621, 0.7523, 0.5175], ["O", 0.3266, 0.6475, 0.7423], ["Sc", 0.0794, 0.9163, 0.6139], ["N", 0.4686, 0.88, 0.117], ["O", 0.6516, 0.0278, 0.6206], ["O", 0.1363, 0.7346, 0.9301], ["O", 0.5333, 0.0624, 0.8732], ["Sc", 0.0514, 0.4861, 0.4551], ["Sc", 0.4881, 0.2417, 0.206], ["O", 0.6892, 0.5971, 0.7194], ["Sc", 0.281, 0.4738, 0.717], ["O", 0.2589, 0.9556, 0.9337], ["N", 0.3286, 0.1437, 0.1539], ["O", 0.457, 0.2154, 0.6223], ["Sc", 0.3989, 0.0431, 0.0105], ["Sc", 0.5682, 0.9292, 0.7501], ["O", 0.9004, 0.8777, 0.6576], ["Sc", 0.5888, 0.1359, 0.473], ["Sc", 0.7394, 0.4039, 0.4112], ["Sc", 0.5095, 0.6306, 0.7679], ["Sc", 0.3907, 0.7646, 0.2564], ["O", 0.1727, 0.1566, 0.367], ["Sc", 0.116, 0.7711, 0.3244], ["N", 0.8587, 0.4572, 0.9239], ["O", 0.8115, 0.9995, 0.1555], ["Sc", 0.7507, 0.1856, 0.6893], ["Sc", 0.2779, 0.7951, 0.842], ["Sc", 0.0894, 0.2366, 0.2091], ["O", 0.4708, 0.4625, 0.6972], ["Sc", 0.2044, 0.3398, 0.9457], ["O", 0.0474, 0.3179, 0.5271], ["O", 0.9178, 0.8507, 0.9647], ["O", 0.8033, 0.1165, 0.8645], ["O", 0.008, 0.6235, 0.3286], ["O", 0.8723, 0.1096, 0.5785], ["O", 0.6003, 0.1014, 0.1353], ["O", 0.8134, 0.7985, 0.281], ["O", 0.0528, 0.9791, 0.8183], ["O", 0.2469, 0.4614, 0.0728], ["N", 0.3822, 0.6607, 0.4375], ["O", 0.2334, 0.6515, 0.249], ["O", 0.5346, 0.7677, 0.631], ["O", 0.0389, 0.8423, 0.1727], ["O", 0.9823, 0.9655, 0.4254], ["Sc", 0.8575, 0.444, 0.1032], ["O", 0.4721, 0.801, 0.8677], ["O", 0.5164, 0.2985, 0.0263], ["Sc", 0.5154, 0.3905, 0.5484], ["Ta", 0.7946, 0.7278, 0.6849], ["O", 0.6392, 0.2627, 0.3249], ["O", 0.2403, 0.8628, 0.6838], ["Ta", 0.5462, 0.6911, 0.4733], ["O", 0.0274, 0.3526, 0.0838], ["O", 0.2391, 0.2933, 0.6963], ["O", 0.1487, 0.0886, 0.6057], ["O", 0.6763, 0.2899, 0.5525], ["O", 0.3518, 0.3788, 0.4741], ["O", 0.1185, 0.4647, 0.8251], ["O", 0.9343, 0.1856, 0.3008], ["Sc", 0.9102, 0.2672, 0.9266], ["Sc", 0.0899, 0.906, 0.0002], ["O", 0.0733, 0.2264, 0.8571], ["O", 0.8743, 0.5003, 0.4879], ["Ta", 0.5338, 0.7472, 0.0284], ["N", 0.6141, 0.5339, 0.4579], ["Sc", 0.325, 0.4922, 0.3372], ["O", 0.1478, 0.4173, 0.3066], ["Sc", 0.6597, 0.9098, 0.2184], ["Sc", 0.189, 0.0959, 0.7962], ["Sc", 0.1169, 0.5349, 0.1699], ["Sc", 0.8763, 0.9538, 0.8302], ["N", 0.4229, 0.1181, 0.3938], ["O", 0.7897, 0.2637, 0.0743], ["O", 0.5634, 0.7947, 0.3381], ["O", 0.5444, 0.583, 0.9361], ["Sc", 0.7475, 0.4395, 0.7912], ["O", 0.2635, 0.8918, 0.3019], ["O", 0.9279, 0.6496, 0.7431], ["Sc", 0.26, 0.7054, 0.5755], ["Sc", 0.9631, 0.9952, 0.2407], ["O", 0.3155, 0.1808, 0.8969]]}, "structure_after_r2scan": {"lattice_angstrom": [[11.247, 0.378, 0.248], [0.378, 10.711, -0.431], [0.248, -0.431, 11.169]], "sites_fractional": [["Sc", 0.8093, 0.9477, 0.5049], ["O", 0.8466, 0.45, 0.2997], ["O", 0.2101, 0.5396, 0.5414], ["Sc", 0.8673, 0.7875, 0.1247], ["Ta", 0.3268, 0.0286, 0.2667], ["O", 0.4506, 0.6477, 0.1183], ["O", 0.6725, 0.801, 0.0694], ["Sc", 0.4607, 0.2487, 0.7968], ["O", 0.124, 0.7704, 0.515], ["O", 0.4246, 0.4319, 0.222], ["O", 0.7028, 0.0271, 0.3796], ["O", 0.9638, 0.6093, 0.0969], ["O", 0.6344, 0.2914, 0.8264], ["O", 0.8641, 0.3186, 0.7459], ["Sc", 0.8186, 0.6333, 0.3703], ["Sc", 0.3028, 0.1963, 0.5193], ["Sc", 0.0085, 0.6227, 0.9133], ["O", 0.7171, 0.8254, 0.7777], ["Sc", 0.647, 0.1738, 0.9806], ["Sc", 0.7478, 0.1728, 0.2356], ["O", 0.3612, 0.4089, 0.8564], ["Sc", 0.4269, 0.4667, 0.0395], ["Sc", 0.021, 0.1483, 0.4805], ["Sc", 0.0397, 0.3554, 0.7087], ["O", 0.0645, 0.0869, 0.1167], ["O", 0.7385, 0.7712, 0.5146], ["O", 0.3267, 0.6495, 0.7323], ["Sc", 0.0654, 0.9204, 0.6184], ["N", 0.4325, 0.9035, 0.1329], ["O", 0.6627, 0.0302, 0.6207], ["O", 0.1472, 0.7395, 0.9372], ["O", 0.5299, 0.0663, 0.872], ["Sc", 0.0575, 0.5116, 0.4607], ["Sc", 0.4756, 0.2515, 0.2236], ["O", 0.6944, 0.5831, 0.7099], ["Sc", 0.2942, 0.4673, 0.6947], ["O", 0.2418, 0.971, 0.9367], ["N", 0.3145, 0.1624, 0.1552], ["O", 0.4425, 0.1684, 0.6251], ["Sc", 0.3804, 0.0677, 0.994], ["Sc", 0.5752, 0.9248, 0.7376], ["O", 0.9018, 0.8512, 0.646], ["Sc", 0.5805, 0.1352, 0.4821], ["Sc", 0.8214, 0.3687, 0.4514], ["Sc", 0.5117, 0.6226, 0.7527], ["Sc", 0.3807, 0.7402, 0.2719], ["O", 0.1769, 0.135, 0.3562], ["Sc", 0.1012, 0.7894, 0.34], ["N", 0.8542, 0.4513, 0.9451], ["O", 0.8197, 0.9875, 0.1707], ["Sc", 0.755, 0.188, 0.6928], ["Sc", 0.278, 0.8011, 0.8427], ["Sc", 0.1411, 0.2366, 0.2031], ["O", 0.478, 0.4616, 0.6568], ["Sc", 0.1998, 0.3551, 0.9296], ["O", 0.9938, 0.3423, 0.5231], ["O", 0.9211, 0.823, 0.956], ["O", 0.7959, 0.1041, 0.8619], ["O", 0.0041, 0.6344, 0.3394], ["O", 0.8934, 0.0922, 0.5943], ["O", 0.6068, 0.103, 0.1451], ["O", 0.7763, 0.7749, 0.2759], ["O", 0.0353, 0.9797, 0.8188], ["O", 0.2474, 0.4761, 0.0606], ["N", 0.4074, 0.6423, 0.4359], ["O", 0.2303, 0.6432, 0.2707], ["O", 0.5129, 0.7744, 0.6307], ["O", 0.0342, 0.8481, 0.1752], ["O", 0.9899, 0.9518, 0.4163], ["Sc", 0.8813, 0.4329, 0.1173], ["O", 0.4639, 0.809, 0.8724], ["O", 0.4976, 0.2835, 0.0305], ["Sc", 0.5486, 0.4125, 0.4892], ["Ta", 0.8126, 0.6888, 0.6586], ["O", 0.6173, 0.2729, 0.3423], ["O", 0.2361, 0.8837, 0.6939], ["Ta", 0.561, 0.7047, 0.4668], ["O", 0.0524, 0.3556, 0.0907], ["O", 0.2142, 0.3111, 0.6471], ["O", 0.1436, 0.0889, 0.6012], ["O", 0.6859, 0.2888, 0.5545], ["O", 0.3863, 0.3397, 0.4436], ["O", 0.1217, 0.4811, 0.8191], ["O", 0.8995, 0.1934, 0.3424], ["Sc", 0.9034, 0.2537, 0.9156], ["Sc", 0.0768, 0.9161, 0.0012], ["O", 0.0727, 0.2392, 0.8434], ["O", 0.8819, 0.5633, 0.531], ["Ta", 0.5196, 0.7674, 0.0279], ["N", 0.6538, 0.5498, 0.4411], ["Sc", 0.3121, 0.4863, 0.3614], ["O", 0.1492, 0.4123, 0.3133], ["Sc", 0.6404, 0.9236, 0.2338], ["Sc", 0.1832, 0.0796, 0.7876], ["Sc", 0.1147, 0.5363, 0.1799], ["Sc", 0.8653, 0.925, 0.8253], ["N", 0.4385, 0.0879, 0.3675], ["O", 0.792, 0.257, 0.0807], ["O", 0.5431, 0.8068, 0.3356], ["O", 0.559, 0.5773, 0.9191], ["Sc", 0.7193, 0.4577, 0.8403], ["O", 0.2582, 0.8823, 0.3276], ["O", 0.9311, 0.6409, 0.7579], ["Sc", 0.2805, 0.7177, 0.5728], ["Sc", 0.9693, 0.0199, 0.2466], ["O", 0.3054, 0.1836, 0.8755]]}, "run_times": ["r²SCAN and HSE06 on the channel in our DFT code, 2 runs (3 to 12 atoms): 24 to 45 s each on 16 vCPUs (AMD EPYC, Intel Xeon).", "melt and quench of the film with PET-MAD, 16 runs (138 atoms): 1,621 to 3,573 s each on 4 vCPUs (AMD EPYC).", "relaxation of the sheet on the film with PET-MAD and D3, 16 runs (174 atoms): 411 to 830 s each on 4 vCPUs (AMD EPYC).", "r²SCAN+rVV10 relaxation of the stack in our DFT code, 16 runs (174 atoms): 95 to 420 s each on 16 vCPUs (AMD EPYC, Intel Xeon).", "melt, quench and vibrations of the glass with PET-MAD, on its energy's gradient, 6 runs (106 atoms): 3,621 to 3,805 s each on 4 vCPUs (AMD EPYC).", "r²SCAN relaxation of the glass in our DFT code, 6 runs (106 atoms): 152 to 903 s each on 16 vCPUs (AMD EPYC, Intel Xeon).", "levels of the glass in our DFT code, once with HSE06 and twice with dielectric-dependent PBE0, 6 runs (106 atoms): 280 to 462 s each on 16 vCPUs (AMD EPYC, Intel Xeon)."]}